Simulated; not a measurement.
{"formula": "LaYAg2As4", "space_group": "P4mm", "property": "orbital make-up of the electronic states", "method": {"name": "r²SCAN, with Löwdin's projections of the states", "program": "our DFT code", "known_error": "In our tests on 61 crystals, our DFT code and VASP agreed within 0.05 eV on a centre and 1 point on a share nine times in ten, but another choice of orbitals often changes a share by 10 to 60% of itself, and typically moves a centre by 0.1 eV, or by 0.3 for an early metal's d and 0.7 for a metal's p."}, "notes": ["Our DFT code projects the states on free atoms' orbitals, made orthogonal by Löwdin's method, and our own script averages over energy, so counts and shares are approximate.", "A shell's centre is the mean energy of the middle 80% of its filled states, over all its element's atoms, and its marks are the means around their 10% and 90% points. Its count includes its share of the bonds, so a formally empty shell has one too.", "Energies are from the Fermi level, and states are counted down to −12 eV, or −17 for La 5d, Y 4d, As 4s and As 4p. A shell may have gaps between its marks, so its centre is a mean and needn't be a level. Weight in a distant band can pull a mark far out, and the centre too.", "Densities of states are of both spins, and are converged to about 5%, except beside narrow peaks and in dips. Those at the Fermi level are averaged over about 0.1 eV, so beside a steep edge they take in its tail.", "The rest of the states lies in shells that aren't named, such as most elements' outer s, or in no orbital, as between the atoms. Most metals' empty p shells aren't projected on, so their neighbours' counts and shares take in part of that weight.", "The d shells of La and Y are wide enough to take in part of the neighbours' states, so their weight in the filled states and at the Fermi level can be too high.", "The f shell of La is empty in the free atom, so its count is mixed in from other states, and its weight in the filled states and at the Fermi level depends much on the projection."], "values": {"filled_shells": {"La 5d": {"electrons_per_atom": 2.1, "centre_eV": null, "lower_mark_eV": null, "upper_mark_eV": -0.6}, "La 4f": {"electrons_per_atom": 0.2, "centre_eV": -1.48, "lower_mark_eV": -5.6, "upper_mark_eV": -0.3}, "Y 4d": {"electrons_per_atom": 2.0, "centre_eV": null, "lower_mark_eV": null, "upper_mark_eV": -0.7}, "Ag 4d": {"electrons_per_atom": 9.8, "centre_eV": -4.61, "lower_mark_eV": -5.6, "upper_mark_eV": -3.0}, "As 4s": {"electrons_per_atom": 1.6, "centre_eV": -10.53, "lower_mark_eV": -12.0, "upper_mark_eV": -6.4}, "As 4p": {"electrons_per_atom": 3.7, "centre_eV": -2.55, "lower_mark_eV": -5.7, "upper_mark_eV": -0.7}}, "states_at_the_fermi_level_per_eV_per_atom": 0.22, "mean_states_per_eV_per_atom_in_ranges_from_the_fermi_level": {"−1.5 to 0 eV": 0.63, "−0.3 to 0 eV": 0.17, "0 to 0.3 eV": 0.19, "0 to 1.5 eV": 0.15}, "shares_at_the_fermi_level_percent": {"As 4p": 67, "La 5d": 8, "Y 4d": 8, "Ag 4d": 6, "As 4s": 5, "La 4f": 3, "the rest": 3}, "states_at_the_fermi_level_per_eV_per_atom_of_its_element": {"La 5d": 0.14, "La 4f": 0.056, "Y 4d": 0.13, "Ag 4d": 0.051, "As 4s": 0.021, "As 4p": 0.3}}, "structure": {"cell": {"a": 4.019, "c": 10.688}, "sites": [["La", "1a", 0, 0, 0], ["Y", "1b", 0.5, 0.5, 0.454], ["Ag", "2c", 0.5, 0, 0.7196], ["As", "1a", 0, 0, 0.5419], ["As", "1b", 0.5, 0.5, 0.8958], ["As", "2c", 0.5, 0, 0.2354]], "relaxed_in": "r²SCAN", "starting_structure": "a calculated one from the Open Quantum Materials Database"}, "ground_state": {"method": "r²SCAN", "program": "our DFT code", "energy_above_hull_meV_per_atom": 44, "magnetic_order": "none"}, "notes_on_the_results": {"notes": ["Part of La 5d lies far down, among the s bands, which pull its lower mark down to −9.7 eV, and can pull its centre too, which comes out at −2.82 eV, so neither is given as a value.", "Part of Y 4d lies far down, among the s bands, which pull its lower mark down to −9.5 eV, and can pull its centre too, which comes out at −2.80 eV, so neither is given as a value.", "Within 1.5 eV of the Fermi level the density of states, per eV and atom and averaged over about 0.1 eV, is highest (0.85) at −1.45 eV. It stays above half of that from −2.63 to −0.33 eV, which reaches beyond those 1.5 eV. Within 1.5 eV of the Fermi level it is lowest (0.10) at +0.65 eV."]}, "run_times": {"this_property": ["Our DFT code, r²SCAN single point with density of states (8 atoms, 324 k-points, 1,536-point k-mesh for the density of states): 26 s on 16 vCPUs (AMD EPYC)."]}}